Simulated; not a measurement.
{"formula": "YAgAu", "space_group": "Cmcm", "property": "Bader charges", "method": {"name": "r²SCAN, with Bader's analysis of the density", "program": "our DFT code", "known_error": "In our tests on over 100 crystals, our DFT code's and VASP's mean charges of an element differed by 0.01 e in the median, and by about 0.3 e at most, in perchlorates, where our DFT code's match a calculation with all the electrons."}, "notes": ["A Bader charge is not an oxidation state: in a salt it's usually smaller, and in an alloy it also counts how the atoms share the space.", "Our own script averages the atoms' charges, and gives any maximum of the density on a bond between two like atoms of a non-metal or metalloid to those atoms.", "Electrons between the atoms, as in an electride, count as an atom's unless the density has a maximum there.", "The values leave out spin–orbit coupling."], "values": {"mean_charges_e": {"Y": 1.75, "Ag": -0.55, "Au": -1.2}, "mean_basin_volumes_Å3": {"Y": 14.8, "Ag": 21.9, "Au": 26.4}}, "structure": {"cell": {"a": 5.253, "b": 9.096, "c": 5.285}, "sites": [["Y", "4c", 0, 0.2404, 0.25], ["Ag", "4c", 0, 0.5704, 0.25], ["Au", "4c", 0, 0.9053, 0.25]], "relaxed_in": "r²SCAN", "starting_structure": "a calculated one from the Open Quantum Materials Database"}, "ground_state": {"method": "r²SCAN", "program": "our DFT code", "energy_above_hull_meV_per_atom": 0, "magnetic_order": "none"}, "run_times": {"this_property": ["Our DFT code, r²SCAN single point with Bader charges (6 atoms, 672 k-points): 23 s on 4 vCPUs (AMD EPYC)."]}}